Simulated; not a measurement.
{"formula": "Ca2InNbO6", "space_group": "P2_1/c", "property": "dielectric response", "method": {"name": "r²SCAN perturbation theory, at 0 K", "program": "dft", "known_error": "In our tests against measurements, in r²SCAN, electronic permittivities under 5, in transition metals' compounds, were typically 10% off (4 crystals), and static ones from 20 to 40 were 16% off (20, mostly measured at room temperature)."}, "notes": ["The indices and the reflectance, at normal incidence, hold well below the gap and above the vibrations, and the polarisability is by Clausius and Mossotti's relation. A single permittivity is a mean over directions, and the single index and the reflectance follow from the mean electronic permittivity. The principal indices are listed lowest first, and the birefringence is their spread.", "Tensors have x along a and y in the plane of a and b, and a Born tensor is that of the atom at its site's listed position, with a row for each direction of the field. An element's sites are numbered in the structure's order.", "The listed frequencies are harmonic, at Γ and transverse, with each degenerate set given once. Stability away from Γ wasn't calculated.", "The remaining notes are on the crystal's structure and ground state.", "In a wide-gap oxide of Ti, V, Nb, Ta, Mo or W, the gap in r²SCAN is typically 0 to 15% below the measured edge of absorption, by our tests."], "values": {"static_permittivity": 26.8, "electronic_permittivity": 4.38, "ionic_permittivity": 22.4, "refractive_index": 2.09, "principal_refractive_indices": [2.078, 2.098, 2.105], "birefringence": 0.027, "reflectance_below_the_gap": 0.125, "electronic_polarisability_Å3_per_formula_unit": 15.8, "static_permittivity_tensor": [[22.9, 0, -1.1], [0, 23.0, 0], [-1.1, 0, 34.4]], "electronic_permittivity_tensor": [[4.38, 0, 0.04], [0, 4.43, 0], [0.04, 0, 4.34]], "born_charges_e": [{"site": "Ca", "mean": 2.43, "tensor": [[2.48, 0.12, 0.1], [0.19, 2.44, 0.05], [-0.05, 0.17, 2.36]]}, {"site": "In", "mean": 3.95, "tensor": [[3.87, 0.35, -0.5], [-0.32, 4.07, 0.03], [0.47, 0.19, 3.93]]}, {"site": "Nb", "mean": 6.71, "tensor": [[6.71, 0.42, 0.53], [-0.16, 6.75, -0.09], [-0.3, -0.2, 6.66]]}, {"site": "O1", "mean": -2.57, "tensor": [[-3.19, 1.03, -0.27], [1.09, -2.69, 0.19], [-0.27, 0.09, -1.84]]}, {"site": "O2", "mean": -2.6, "tensor": [[-2.54, -1.08, -0.27], [-1.05, -3.39, -0.46], [-0.26, -0.39, -1.87]]}, {"site": "O3", "mean": -2.58, "tensor": [[-2.03, 0.01, 0.42], [0.15, -1.77, 0.22], [0.5, 0.25, -3.95]]}], "infrared_active_frequencies_cm-1": [96, 104, 126, 134, 135, 145, 163, 189, 190, 201, 201, 205, 206, 251, 262, 266, 291, 298, 301, 323, 338, 340, 354, 374, 410, 420, 462, 530, 539, 552, 559, 570, 575], "permittivity_that_each_adds": [0.0, 3.58, 0.48, 0.2, 0.51, 2.25, 0.0, 1.18, 1.61, 2.92, 0.19, 0.01, 1.56, 0.95, 0.03, 0.22, 0.12, 0.98, 0.13, 0.78, 1.37, 0.03, 1.28, 0.3, 0.1, 0.02, 0.04, 0.1, 0.49, 0.46, 0.06, 0.03, 0.38], "other_optical_frequencies_cm-1": [148, 162, 167, 186, 195, 218, 225, 251, 261, 271, 311, 321, 371, 381, 434, 439, 440, 469, 513, 525, 530, 692, 762, 774], "highest_polar_longitudinal_frequency_cm-1": 736}, "measured": ["Measured on Ca(In0.5Nb0.5)O3 (alloy, perovskite): static permittivity 30 (ceramic, microwave frequency)."], "structure": {"cell": {"a": 5.512, "b": 5.722, "c": 9.634, "beta": 124.74}, "sites": [["Ca", "4e", 0.2327, 0.0552, 0.7473], ["In", "2a", 0, 0, 0], ["Nb", "2d", 0.5, 0, 0.5], ["O", "4e", 0.1564, 0.1897, 0.4486], ["O", "4e", 0.2547, 0.7123, 0.4403], ["O", "4e", 0.3669, 0.0407, 0.2609]], "relaxed_in": "r²SCAN", "starting_structure": "a calculated one from the Open Quantum Materials Database"}, "ground_state": {"method": "r²SCAN", "program": "dft", "energy_above_hull_meV_per_atom": 0, "magnetic_order": "none"}, "notes_on_the_results": {"notes": ["Of the 22.4 that the ions add to the mean permittivity, 3.58 comes from the vibration at 104 cm⁻¹ (kinetic energy 39% O, 37% In and 18% Nb), 2.92 from that at 201 cm⁻¹ (50% O, 36% In and 12% Nb) and 2.25 from that at 145 cm⁻¹ (36% Ca, 35% In and 24% O). The polar vibrations' mean frequency, weighted by what each adds and taken over inverse squares, is 170 cm⁻¹.", "The lowest optical vibration's kinetic energy is 30% Nb, 29% O, 27% In and 14% Ca, and the highest one's 100% O.", "The structure's symmetry forbids piezoelectricity."]}, "run_times": {"this_property": ["r²SCAN DFPT Γ-point phonons, permittivity and Born charges with their ground state (20 atoms, 36 k-points, further k-points of its own for the field's response): 53 s on 16 vCPUs (AMD EPYC)."]}}